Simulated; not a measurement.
{"formula": "BaCuScTeS2", "space_group": "Cmcm", "property": "refractive index and optical absorption", "method": {"name": "r²SCAN+rVV10 by independent particles, moved to HSE06's gap, without excitons, local fields, phonons or spin–orbit coupling", "program": "dft", "known_error": "In our tests on 54 crystals with direct gaps over 1.2 eV, it missed the refractive index measured below the gap by 3% on average, while Abbe numbers were about a quarter too high, and absorption near the edge was often only half the measured."}, "notes": ["If p, d or f levels of Te form a band edge, spin–orbit coupling mixes them, which can brighten a weak or forbidden transition, though not one that parity forbids, and can shrink the spread between polarisations.", "The onsets share the error of HSE06's gap. In our tests on 80 compounds of Cu or Ag, HSE06 missed the measured gap by 0.35 eV on average, and was usually too narrow.", "Coordinates of k are in the reciprocal axes of the conventional cell.", "The remaining notes are on the crystal's structure and ground state.", "r²SCAN+rVV10 puts Cu's and Ag's filled d levels too high, so such a compound's gap is typically 0.6 to 1.1 eV too narrow, and can close."], "caution": "Some of these results are doubtful; see the notes after them.", "structure": {"cell": {"a": 3.984, "b": 14.311, "c": 10.481}, "sites": [["Ba", "4c", 0, 0.2195, 0.25], ["Cu", "4c", 0, 0.5264, 0.25], ["Sc", "4a", 0, 0, 0], ["Te", "4c", 0, 0.9121, 0.25], ["S", "8f", 0, 0.387, 0.5656]], "relaxed_in": "r²SCAN+rVV10", "starting_structure": "a calculated one from the Open Quantum Materials Database"}, "values": {"refractive_index_at_long_wavelengths": 2.7, "electronic_permittivity": 7.31, "refractive_index_at_589_nm": 3.15, "refractive_index_at_589_nm_by_polarisation": {"along a": 3.02, "along b": 2.88, "along c": 3.5}, "birefringence_at_long_wavelengths": 0.217, "birefringence_at_589_nm": 0.616, "abbe_number": null, "onset_of_direct_absorption_at_1_per_μm_eV": 2.13, "onset_above_band_gap_eV": 1.17, "onset_of_direct_absorption_at_10_per_μm_eV": 2.55, "direct_absorption_at_589_nm_per_μm": 0.7, "efficiency_of_an_ideal_solar_cell_0.5_μm_thick_by_direct_absorption_percent": 15.8}, "ground_state": {"method": "r²SCAN+rVV10", "program": "dft", "energy_above_hull_meV_per_atom": 86, "magnetic_order": "none"}, "notes_on_the_results": {"notes": ["Every transition is moved up by 0.52 eV, which makes the least direct gap 1.06 eV, as in HSE06. The band gap in HSE06 is 0.96 eV, and without phonons nothing is absorbed between the two.", "The transition across r²SCAN+rVV10's least direct gap, at the zone-boundary point k = (0, 1, 0), is forbidden or nearly so: its Kane energy 2|p|²/m is under 0.01 eV. The first transition at that point whose mean Kane energy is 1 eV or more lies 1.55 eV higher.", "Direct absorption that is under 1 per μm, but can still matter in a thick piece, begins at the least direct gap of 1.06 eV.", "Some polarisation reaches 1 per μm at 1.14 eV, and at 2.22 eV all of them do, a spread of 1.09 eV. By axis, it is first reached at 1.14 eV along a, 2.18 eV along b and 2.12 eV along c. In between, the strongest absorption falls back to 1.0 per μm, at 2.12 eV.", "Up to 8 eV, the mean ε₂, smoothed by 0.1 eV, has peaks of 8.7 at 3.4 eV, 8.0 at 5.4 eV and 8.6 at 6.2 eV.", "Light of 589 nm lies above the direct gap, so the index there is the real part of a complex one, which we haven't tested and which can change fast with the wavelength. The mean index rises by 0.5846 from 656 to 486 nm, for an Abbe number of 3.7, which doesn't count, since the crystal absorbs at or near those wavelengths.", "Sunlight (AM1.5G) offers 50.4 mA/cm² above the band gap of 0.96 eV, of which a film 500 nm thick on a mirror, with no reflection at its front, absorbs 26.2 by direct transitions. With only the radiative loss of a perfect absorber with that gap, a film's efficiency would be 15.8%.", "Spin–orbit coupling, which is left out, narrows the least direct gap by 0.08 eV, and may move the onsets by as much."]}, "run_times": {"this_property": ["HSE06 single point with band energies (12 atoms, 81 k-points, bands at 5 k-points): 27 s on 16 vCPUs (AMD EPYC).", "HSE06 single point (12 atoms, 81 k-points): 32 s on 16 vCPUs (AMD EPYC).", "r²SCAN+rVV10 single point with independent-particle optics (12 atoms, 120 k-points, 60-point k-mesh for the optics, 143 bands, k·p interpolation between the k-points): 86 s on 4 vCPUs (AMD EPYC).", "r²SCAN+rVV10 single point with independent-particle optics (12 atoms, 120 k-points, 1 k-point for the optics, 39 empty bands): 50 s on 4 vCPUs (AMD EPYC).", "Together these used 25 vCPU-minutes."]}}